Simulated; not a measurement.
{"formula": "Cu2Al2Te3Se", "space_group": "C2", "property": "Seebeck coefficient against doping and temperature", "of": {"carriers": "holes"}, "method": {"name": "Boltzmann equation at a constant relaxation time, on r²SCAN's bands with spin–orbit coupling and without rVV10", "program": "The DFT code and BoltzTraP2 26.3.1"}, "notes": ["BoltzTraP2 interpolated the bands from 303 k-points that symmetry leaves distinct, and misses further points near the edges by about 2 meV.", "Each mass is that of one parabolic band with as many holes and the same conductivity or Seebeck coefficient.", "The values without an axis are for grains of all orientations side by side. In so low a symmetry the axes are the conductivity's principal ones, which are found anew at each doping and temperature.", "While one sign of carrier conducts, the coefficient depends on how the relaxation time changes with energy, and not on its length. The second set of values has scattering in proportion to the density of states, which in doped crystals missed measurements by more, nearly always falling short, and sometimes had the wrong sign.", "Doping only moves the Fermi level in the static crystal's bands, which is crude at 10²¹ per cm³. Phonon drag and polarons are left out, and whether the crystal can be so doped or so heated isn't calculated.", "The remaining notes are on the crystal's structure and ground state.", "r²SCAN+rVV10 puts Cu's and Ag's filled d levels too high, so such a compound's gap is typically 0.6 to 1.1 eV too narrow, and can close."], "caution": "Some of these results are doubtful; see the notes after them.", "values": {"net_doping_per_cm3": [1e+18, 1e+19, 1e+20, 1e+21], "seebeck_coefficient_microvolt_per_K": {"300 K": [432, 248, 120, 49], "600 K": [579, 384, 211, 97], "900 K": [666, 469, 282, 136]}, "seebeck_coefficient_with_scattering_by_density_of_states_microvolt_per_K": {"300 K": [329, 149, 46, 5], "600 K": [459, 266, 106, 19], "900 K": [539, 345, 164, 40]}, "seebeck_coefficient_by_axis_microvolt_per_K": {"best conducting": {"300 K": [412, 228, 103, 44], "600 K": [554, 360, 192, 89], "900 K": [644, 448, 264, 128]}, "second": {"300 K": [449, 265, 124, 54], "600 K": [588, 393, 215, 105], "900 K": [670, 473, 285, 144]}, "third": {"300 K": [466, 284, 144, 51], "600 K": [615, 419, 237, 99], "900 K": [693, 496, 304, 135]}}, "conductivity_over_relaxation_time_1e18_per_ohm_m_s": {"300 K": [0.051, 0.49, 4.0, 29], "600 K": [0.04, 0.39, 3.6, 28], "900 K": [0.033, 0.33, 3.2, 26]}, "conductivity_over_relaxation_time_by_axis_1e18_per_ohm_m_s": {"best conducting": {"300 K": [0.085, 0.78, 5.4, 32], "600 K": [0.055, 0.54, 4.6, 30], "900 K": [0.041, 0.41, 3.8, 27]}, "second": {"300 K": [0.042, 0.41, 3.8, 28], "600 K": [0.036, 0.36, 3.4, 27], "900 K": [0.031, 0.31, 3.0, 25]}, "third": {"300 K": [0.027, 0.27, 2.9, 28], "600 K": [0.029, 0.29, 2.9, 27], "900 K": [0.028, 0.28, 2.8, 25]}}, "undoped_seebeck_coefficient_microvolt_per_K": {"900 K": -400}, "undoped_seebeck_coefficient_with_scattering_by_density_of_states_microvolt_per_K": {"900 K": -716}, "undoped_seebeck_coefficient_by_axis_microvolt_per_K": {"best conducting": {"900 K": -418}, "second": {"900 K": -446}, "third": {"900 K": -329}}, "undoped_conductivity_over_relaxation_time_1e18_per_ohm_m_s": {"900 K": 0.00098}, "undoped_conductivity_over_relaxation_time_by_axis_1e18_per_ohm_m_s": {"best conducting": {"900 K": 0.001}, "second": {"900 K": 0.001}, "third": {"900 K": 0.0009}}, "undoped_carriers_of_each_sign_per_cm3": {"900 K": 7800000000000000.0}, "fermi_level_below_the_valence_band_top_eV": {"300 K": [-0.06, 0.01, 0.1, 0.3], "600 K": [-0.2, -0.08, 0.06, 0.28], "900 K": [-0.37, -0.19, 0.0, 0.24]}, "conductivity_mass_in_electron_masses": {"300 K": [0.55, 0.58, 0.7, 0.96], "600 K": [0.71, 0.71, 0.77, 1.0], "900 K": [0.85, 0.85, 0.89, 1.1]}, "seebeck_mass_in_electron_masses": {"300 K": [0.62, 0.67, 0.97, 1.7], "600 K": [0.97, 0.99, 1.1, 1.7], "900 K": [1.3, 1.3, 1.4, 1.8]}, "highest_power_factor_over_relaxation_time_1e10_W_per_m_K2_s": {"300 K": 7.2, "600 K": 27, "900 K": 47}, "doping_at_that_power_factor_per_cm3": {"300 K": 1e+21, "600 K": 1e+21, "900 K": 1e+21}, "seebeck_coefficient_at_that_power_factor_microvolt_per_K": {"300 K": 49, "600 K": 97, "900 K": 136}, "with_a_coefficient_of_at_least_100_microvolt_per_K": {"highest_power_factor_over_relaxation_time_1e10_W_per_m_K2_s": {"300 K": 6.2, "600 K": 26}, "doping_at_that_power_factor_per_cm3": {"300 K": 2e+20, "600 K": 9e+20}, "seebeck_coefficient_at_that_power_factor_microvolt_per_K": {"300 K": 100, "600 K": 100}}, "gap_of_these_bands_eV": 1.35}, "structure": {"cell": {"a": 13.076, "b": 5.901, "c": 5.909, "beta": 116.39}, "sites": [["Cu", "4c", 0.1195, 0, 0.8569], ["Al", "4c", 0.1204, 0.474, 0.3827], ["Te", "2a", 0, 0.7421, 0], ["Te", "4c", 0.2498, 0.7359, 0.7594], ["Se", "2b", 0, 0.236, 0.5]], "relaxed_in": "r²SCAN+rVV10", "starting_structure": "a calculated one from the Open Quantum Materials Database"}, "ground_state": {"method": "r²SCAN+rVV10", "program": "dft", "energy_above_hull_meV_per_atom": 13, "magnetic_order": "none"}, "notes_on_the_results": {"notes": ["The bands have a gap of 1.35 eV, against a gap of 1.45 eV without spin–orbit coupling.", "Within 0.3 eV of their top, the valence bands have maxima at Γ (one valley) and at Γ (one valley, 0.08 eV lower).", "The undoped values hang on the gap, and the coefficient above all on the assumption that electrons and holes have the same relaxation time. At 900 K they hold only for a perfect crystal, since a real one's defects can outnumber so few carriers. At 300 and 600 K the gap is too wide for the sums to give them.", "The highest power factor is sought among the dopings of 10¹⁷ to 10²¹ per cm³ that give the coefficient the carriers' own sign, and leave the Fermi level within 0.5 eV of the gap. At 300, 600 and 900 K it is still rising at one of those limits. At 300 and 600 K its coefficient is under 100 μV/K in size, so the carriers' own conduction of heat would leave a poor thermoelectric."], "on_the_method": {"known_error": "In our only tests with gaps over 1 eV in r²SCAN, on three oxides and TiCoSb, whose gaps reach 2.2 eV, it fell short of all 14 measured coefficients, typically by a third."}}, "run_times": {"this_property": ["r²SCAN single point, 2 runs (8 atoms): 12 s (48 k-points) and 21 s (200 k-points) on 4 vCPUs (AMD EPYC).", "r²SCAN single point with band energies, 2 runs (8 atoms, 48 k-points): 11 s (bands at 20 k-points) and 24 s (bands at 106 k-points) on 4 vCPUs (AMD EPYC).", "r²SCAN+SOC single point with band energies, 4 runs (8 atoms, 48 k-points): from 13 s (bands at 5 k-points) to 56 s (bands at 171 k-points) on 16 vCPUs (AMD EPYC), summing to 2.2 min.", "BoltzTraP2, band interpolation and Boltzmann transport (8 atoms, 18 bands, 303 irreducible k-points): 23 s on 4 vCPUs (AMD EPYC).", "BoltzTraP2, band interpolation and search for valleys (8 atoms, 18 bands, 303 irreducible k-points): 15 s on 4 vCPUs (AMD EPYC).", "Together these used 42 vCPU-minutes."]}}